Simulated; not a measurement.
{"formula": "Pd4Au3Sn2", "space_group": "C2/m", "property": "Mössbauer parameters", "of": {"nucleus": "197Au"}, "method": {"name": "r²SCAN", "program": "dft", "known_error": "Those of linear gold(I) were 11 to 38% too small, and those of square-planar gold(III) up to 1.9 mm/s off, most of all where the measured one is near zero."}, "notes": ["Spin–orbit coupling is left out, which can move the gradients at and beside Au and Sn. In our tests it moved some heavy elements' by next to nothing, and Bi's in Bi₂Se₃ by over half."], "values": {"sites": {"Au1": {"isomer_shift_mm_per_s": null, "quadrupole_splitting_mm_per_s": -1.13, "Vzz_1e21_V_per_m2": -10.2, "asymmetry": 0.5, "Vzz_axis": "at 45° to its shortest bond (to Pd)"}, "Au2": {"isomer_shift_mm_per_s": null, "quadrupole_splitting_mm_per_s": 0.85, "Vzz_1e21_V_per_m2": 7.43, "asymmetry": 0.71, "Vzz_axis": "along c (along its bonds to Pd and Sn)"}}}, "structure": {"cell": {"a": 8.665, "b": 4.155, "c": 8.687, "beta": 102.44}, "sites": [["Pd", "4i", 0.0019, 0, 0.3217], ["Pd", "4i", 0.3301, 0, 0.1119], ["Au", "2a", 0, 0, 0], ["Au", "4i", 0.3392, 0, 0.4494], ["Sn", "4i", 0.3292, 0, 0.7802]], "relaxed_in": "r²SCAN", "starting_structure": "a calculated one from the Alexandria database"}, "ground_state": {"method": "r²SCAN", "program": "dft", "energy_above_hull_meV_per_atom": 35, "magnetic_order": "none"}, "notes_on_the_results": {"notes": ["The parameters are for atoms at rest. Velocities are for the γ ray of 77.3 keV. The splitting has the sign of eQVzz, for the ground level's tabulated quadrupole moment Q of +547 mb (Stone, IAEA, INDC(NDS)-0833, 2021). A site's number counts its element's sites in the structure's order.", "At Au1 the isomer shift comes out as +0.57 mm/s.", "At Au2 the isomer shift comes out as +0.42 mm/s.", "By Löwdin's projections in the DFT code, Au1's d orbitals hold 9.71 electrons, and dxy + dx²−y² − (dxz + dyz)/2 − dz² is −0.02, with z along the axis of Vzz; Au2's d orbitals hold 9.71 electrons, and dxy + dx²−y² − (dxz + dyz)/2 − dz² is +0.02, with z along the axis of Vzz. These counts move charge from anions to cations, so they compare only between sites with like neighbours, and to about 0.03 electron. A positive imbalance makes Vzz more positive, but uneven p orbitals, which aren't counted, often outweigh it.", "The isomer shift is against a source in Pt, from the density at the nucleus by a straight line that is fitted to the measured shifts of 12 sites. It misses those by nearly a fifth of their range, so the shift isn't given as a value."]}, "run_times": {"this_property": ["r²SCAN single point with electric field gradients (9 atoms, 2,560 k-points): 1.8 min on 16 vCPUs (Intel Xeon).", "r²SCAN single point with electric field gradients on a coarser k-mesh as a check (9 atoms, 1,296 k-points): 85 s on 4 vCPUs (Intel Xeon).", "r²SCAN single point (9 atoms, 576 k-points): 19 s on 16 vCPUs (AMD EPYC).", "Together these used 39 vCPU-minutes."]}}